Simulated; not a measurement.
{"formula": "Tl", "space_group": "P6_3/mmc", "property": "the elastic constants, and the bulk, shear and Young's moduli", "method": {"name": "small strains, starting from the crystal as relaxed in PBEsol", "program": "our DFT code", "run_in": "PBEsol", "as_run": ["Our DFT code strained the relaxed crystal, in PBEsol."], "in_general": "The cell is strained slightly along each independent direction, its atoms are relaxed, and the elastic constants are read from the stresses, in the ground state's own method and magnetic order. The moduli are Hill's means for a dense polycrystal at 0 K. They say how a perfect crystal gives at first, and nothing of when it yields or breaks. Our DFT code, VASP or ABINIT gives the forces and stresses, and our own scripts fit the constants to them. Outside our DFT code they also relax the atoms, and they correct VASP's stress for its cutoff."}, "notes": ["Our DFT code strained the relaxed crystal, in PBEsol."], "values": {"bulk_modulus_in_GPa": 37, "shear_modulus_in_GPa": 7, "Young's_modulus_in_GPa": 20}, "structure": {"cell": {"a": 3.464, "c": 5.5}, "sites": [["Tl", "2c", "1/3", "2/3", 0.25]], "relaxed_in": "PBEsol", "starting_structure": "a measured one from the Crystallography Open Database"}, "notes_on_the_results": {"notes": ["Elastic constants in GPa (atoms relaxed under strains of about 2%, x along a and y in the plane of a and b): C₁₁ = 42.8, C₁₂ = 34.9, C₁₃ = 30.0, C₃₃ = 59.2, C₄₄ = 9.0.", "A polycrystal, by Hill's mean: bulk modulus 37.0 GPa, shear modulus 7.0 GPa, Young's modulus 19.7 GPa, Poisson's ratio 0.41."]}, "run_times": {"this_calculation": ["Our DFT code, PBEsol relaxation in a fixed cell for the elastic constants, 2 runs (2 atoms, 8,640 k-points, 1 step): 4 to 5 s each on 4 vCPUs (AMD EPYC).", "Our DFT code, PBEsol relaxation in a fixed cell for the elastic constants, 2 runs (2 atoms, 8,640 k-points, 3 steps): 13 to 14 s each on 16 vCPUs (AMD EPYC).", "Together these used 7.8 vCPU-minutes."]}}